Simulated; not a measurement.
{"title": "On α-AlF₃(01-12) with one added AlF₃ unit, one Al atom takes 2 CO", "sort": "ligand addition", "process": "A model of a step in thermal atomic layer etching. Materials and reagents are varied systematically, so this pair needn't be a known or workable etch.", "surface": "α-AlF₃(01-12) with one added AlF₃ unit. The reacting atom is the added Al. It starts with 5 F as neighbours, of which 1 F is terminal.", "notation": "Each energy is that of its equation's right side less the left, so it's negative where energy is released. What isn't in square brackets is a gas.", "series": [{"series": "On fluorides and fluorinated surfaces, a metal atom takes 2 CO", "what_changes": "the surface", "here": "α-AlF₃(01-12) with one added AlF₃ unit"}, {"series": "On surfaces of AlF₃, a metal atom takes 2 CO", "what_changes": "the face or the site", "here": "α-AlF₃(01-12) with one added AlF₃ unit"}, {"series": "On α-AlF₃(01-12) with one added AlF₃ unit, one Al atom takes 2 of a neutral base", "what_changes": "the ligand", "here": "CO"}, {"series": "On α-AlF₃(01-12) with one added AlF₃ unit, one Al atom takes one CO after another", "what_changes": "their number", "here": 2}], "method": {"slab": "The slab was cut from the crystal, at r²SCAN+rVV10's lattice, as a stoichiometric and nonpolar one whose ending the learned potential PET-MAD chose. Both its sides were relaxed in r²SCAN+rVV10 before its lowest atoms were held. One formula unit was then put on top, in the lowest place that the potential found, as a model of a rough surface. For this record DFT relaxed all but the 56 held atoms of the slab's 196 (Al₄₉F₁₄₇), in a periodic cell of 13.87 by 13.87 Å at 88° (1.92 nm²) that is 32.5 Å high.", "dft": "Plane-wave PAW DFT in our DFT code, with a cutoff of 570 eV (around which the plane waves fade out), the Γ point alone, Gaussian smearing of 0.02 eV and a dipole correction. Each gas is one molecule in a box, at the same cutoff. Structures were converged on r²SCAN+rVV10's own forces, to 0.03 eV/Å unless a doubt says otherwise, by our optimiser, in which a learned potential only chooses the next point. Each energy is then a single point with a search for lower electronic states, magnetic ones included. The values in HSE06-D3(BJ), rev-vdW-DF2, RPBE and ωB97M-V are such single points on r²SCAN+rVV10's structures, and not those methods' own minima or saddles. RPBE has no dispersion term, so can put a state that dispersion binds, as it does a large adsorbed molecule, far too high.", "search": "Each changed surface was searched with the potential PET-MAD-S 1.6, learned from r²SCAN without spin, with D3(BJ) added, in 144 to 480 relaxations from random starts, short hot dynamics, ligands placed anew and hops of anions. Only forms in which every ligand is whole and bonded to the reacting atom, and no other metal atom has moved by over 1.6 Å, were counted. Those counts include a deeper search, from new starts and with more moves of anions, for the surface with 2 CO on its Al atom and the surface without its Al atom and 3 F. The vacancy was also searched without the limit on moves, which gained 0.1 eV at most. More starts were then made from these states' forms and their relatives' (with other ligands, or more or fewer, on this slab or a like one), and most were first relaxed and ranked with a second learned potential. Such a start led DFT to the given form of [the surface with 1 CO on its Al atom]. This record's counts and times leave out that ranking, and the starts that weren't kept. Molecules' shapes and spins were searched with the learned potential OrbMol-v2. DFT relaxed the lowest one or few of each, and its own lowest is given. A lower form may exist.", "crystal": "The bulk crystal is AlF₃ in the space group R-3c, relaxed in r²SCAN+rVV10, with a 5×5×5 mesh of k-points."}, "known_errors": ["This sort of step hasn't been checked against measurements on surfaces.", "A search with twice the effort and another seed led DFT to a form of one of the changed surfaces over 0.1 eV lower in 11 of 46 repeated cases (by up to 1.33 eV). Those repeats were made without any deeper search. On halides, slabs with 1.5 to 2.1 times the atoms changed 12 cases' energies by 0.076 eV on average (2.1% of their mean size), and by at most 0.22. VASP, on the same structures and where it found the same total moments, changed 26 cases' energies by 0.035 eV on average (1.3% of their mean size), and by at most 0.18. A finer k-mesh changed 24 cases' energies by 0.007 eV on average (0.2% of their mean size), and by at most 0.08.", "With two or more ligands on the atom, one search alone can miss a far lower form. ", "Molecules and crystals passed our check of the changes between like cases, against measured or tabulated enthalpies, which include the vibrations that these energies lack. r²SCAN+rVV10's mean errors, with their shares of the enthalpies' mean size, were 0.17 eV (5%) for 19 sublimations of halides, 0.10 eV (9%) for 13 gaseous dimers and adducts, 0.31 eV (33%) for 9 gas reactions that each exchange two to four F for Cl (half of it from InF₃ alone) and 0.33 eV (35%) for 4 reactions that form gaseous acetylacetonates. In the first two groups its values mostly lie above the enthalpies. On r²SCAN+rVV10's structures the four shares were 4, 8, 50 and 52% in HSE06-D3(BJ); 11, 10, 39 and 46% in rev-vdW-DF2; 43, 42, 41 and 53% in RPBE; 4, 5, 35 and 24% in ωB97M-V.", "Energies are electronic ones, extrapolated to no smearing, with no zero-point, thermal or entropy terms and no spin–orbit coupling. They hold for this slab and coverage, and the slab's size wasn't varied for this case.", "These are differences between minima. No barrier was calculated, nor any decomposition of the ligands, and each gas is the one written molecule, though some would condense or form larger ones."], "values": [{"quantity": "energy to take up the last ligand", "definition": "[the surface with 1 CO on its Al atom] + CO → [the surface with 2 CO on its Al atom]", "eV": {"r²SCAN+rVV10": -0.18, "HSE06-D3(BJ)": 0.06, "rev-vdW-DF2": -0.05, "RPBE": 0.61, "ωB97M-V": 0.04}, "agreement": "The 4 methods with dispersion disagree on the sign, and span 0.24 eV, or 133% of r²SCAN+rVV10's value. RPBE, without dispersion, has the opposite sign to r²SCAN+rVV10."}, {"quantity": "energy for the atom to leave with its ligands", "definition": "[the surface with 2 CO on its Al atom] → [the surface without its Al atom and 3 F] + AlF₃(CO)₂", "eV": {"r²SCAN+rVV10": 2.52, "HSE06-D3(BJ)": 2.09, "rev-vdW-DF2": 2.0, "RPBE": 0.59, "ωB97M-V": 2.26}, "agreement": "The 4 methods with dispersion agree on the sign, and span 0.52 eV, or 21% of r²SCAN+rVV10's value. RPBE, without dispersion, has the same sign as r²SCAN+rVV10."}, {"quantity": "energy for the atom to leave as its plain halide", "definition": "[the starting surface] → [the surface without its Al atom and 3 F] + AlF₃", "eV": {"r²SCAN+rVV10": 3.51, "HSE06-D3(BJ)": 3.19, "rev-vdW-DF2": 2.85, "RPBE": 1.82, "ωB97M-V": 3.32}, "agreement": "The 4 methods with dispersion agree on the sign, and span 0.66 eV, or 19% of r²SCAN+rVV10's value. RPBE, without dispersion, has the same sign as r²SCAN+rVV10."}, {"quantity": "energy of the whole removal from this site", "definition": "[the starting surface] + 2 CO → [the surface without its Al atom and 3 F] + AlF₃(CO)₂", "eV": {"r²SCAN+rVV10": 2.34, "HSE06-D3(BJ)": 2.12, "rev-vdW-DF2": 1.87, "RPBE": 1.1, "ωB97M-V": 2.35}, "agreement": "The 4 methods with dispersion agree on the sign, and span 0.48 eV, or 21% of r²SCAN+rVV10's value. RPBE, without dispersion, has the same sign as r²SCAN+rVV10."}, {"quantity": "energy of the whole removal from the bulk crystal", "definition": "[one Al atom's share of the bulk crystal] + 2 CO → AlF₃(CO)₂", "eV": {"r²SCAN+rVV10": 2.26, "HSE06-D3(BJ)": 2.07, "rev-vdW-DF2": 1.85, "RPBE": 1.1, "ωB97M-V": 2.28}, "agreement": "The 4 methods with dispersion agree on the sign, and span 0.43 eV, or 19% of r²SCAN+rVV10's value. RPBE, without dispersion, has the same sign as r²SCAN+rVV10."}], "notes": ["In the search for the surface with 1 CO on its Al atom, the learned potential met a form 0.82 eV below the given one, in which a ligand was no longer bonded to the reacting atom, and which DFT didn't calculate. That form was passed over, so the state may be metastable.", "With 1 CO, the Al atom has moved 2.4 Å from its site.", "In the search for the surface with 2 CO on its Al atom, the learned potential met a form 1.64 eV below its own lowest, in which a ligand was no longer bonded to the reacting atom, and which DFT didn't calculate. That form was passed over, so the state may be metastable."], "states": {"about": "All of these are r²SCAN+rVV10's, unless a key names another method. An atom's number is its place in the cell, and a bonded neighbour is any atom within about 1.3 times the sum of the covalent radii. A slab's gap and edges are those of the whole thin slab at its k-points, surface states and underside included, so they aren't the material's own. Where a molecule has no bound empty level, its LUMO is a state of its box. The dipole is the whole cell's, and is positive where its positive end is on top. Numbers differ from state to state. Positions are those of the reacting atom, its ligands and their bonded neighbours, or of the atoms around a vacancy, with the vacuum along +z.", "each": [{"state": "the starting surface", "formula": "Al₄₉F₁₄₇", "bonded_neighbours_Å": {"Al193": "F195 1.63, F181 1.83, F196 1.84, F194 1.84, F183 1.85"}, "bonds_that_tie_it_to_the_surface_Å": {"Al193": [1.83, 1.84, 1.84, 1.85]}, "bader_charges_e": {"Al193": 2.64}, "gap_eV": {"r²SCAN+rVV10": 6.67, "HSE06-D3(BJ)": 8.11}, "band_edges_from_the_vacuum_eV": {"r²SCAN+rVV10": {"highest_filled": -9.94, "lowest_empty": -3.27}, "HSE06-D3(BJ)": {"highest_filled": -11.13, "lowest_empty": -3.02}}, "dipole_e_Å": 0.18, "positions_Å": "F181 3.50 0.83 16.38; F183 1.04 3.36 16.57; Al193 2.30 2.06 16.99; F194 1.07 0.82 16.41; F195 2.34 2.02 18.61; F196 3.59 3.25 16.41"}, {"state": "the surface with 1 CO on its Al atom", "formula": "Al₄₉COF₁₄₇", "other_starts_relaxed_by_dft_lie_higher_by_eV": [0.08, 0.08, 0.15, 0.44], "bonded_neighbours_Å": {"Al193": "F195 1.64, F196 1.66, F194 1.78, F181 1.86, C197 2.24"}, "bonds_that_tie_it_to_the_surface_Å": {"Al193": [1.78, 1.86]}, "ligands'_bonds_to_metal_atoms_Å": ["CO: C197–Al193 2.24"], "rise_from_its_starting_place_Å": 0.61, "bader_charges_e": {"Al193": 2.62, "C197": 1.16, "sum over the ligands": 0.02}, "gap_eV": {"r²SCAN+rVV10": 6.71, "HSE06-D3(BJ)": 8.13}, "dipole_e_Å": 0.31}, {"state": "the surface with 2 CO on its Al atom", "formula": "Al₄₉C₂O₂F₁₄₇", "other_starts_relaxed_by_dft_lie_higher_by_eV": [0.0, 0.05, 0.11], "bonded_neighbours_Å": {"Al193": "F195 1.64, F196 1.76, F181 1.76, C199 2.12, C197 2.21"}, "bonds_that_tie_it_to_the_surface_Å": {"Al193": [1.76, 1.76]}, "ligands'_bonds_to_metal_atoms_Å": ["CO: C197–Al193 2.21", "CO: C199–Al193 2.12"], "rise_from_its_starting_place_Å": 0.38, "bader_charges_e": {"Al193": 2.61, "C197": 1.12, "C199": 1.09, "sum over the ligands": 0.01}, "gap_eV": {"r²SCAN+rVV10": 4.95, "HSE06-D3(BJ)": 6.63}, "band_edges_from_the_vacuum_eV": {"r²SCAN+rVV10": {"highest_filled": -9.24, "lowest_empty": -4.29}, "HSE06-D3(BJ)": {"highest_filled": -10.4, "lowest_empty": -3.77}}, "dipole_e_Å": 0.87, "positions_Å": "F181 3.57 1.01 16.39; Al193 3.26 2.45 17.36; F195 3.87 2.16 18.86; F196 4.38 3.39 16.39; C197 2.56 4.46 17.96; O198 2.36 5.48 18.37; C199 1.27 1.88 17.81; O200 0.32 1.76 18.39"}, {"state": "CO", "formula": "CO", "bader_charges_e": {"C1": 1.21}}, {"state": "the surface without its Al atom and 3 F", "formula": "Al₄₈F₁₄₄", "bonded_neighbours_Å": {"F180": "Al35 1.66", "F192": "Al45 1.66", "Al45": "F192 1.66, F173 1.84, F169 1.84, F182 1.85, F174 1.86, F168 1.90", "Al34": "F150 1.73, F173 1.76, F149 1.76, F148 1.76, F152 1.76", "Al47": "F146 1.73, F65 1.75, F169 1.76, F145 1.76, F175 1.76", "F182": "Al16 1.76, Al45 1.85", "Al16": "F101 1.73, F102 1.75, F100 1.76, F182 1.76, F103 1.76"}, "gap_eV": {"r²SCAN+rVV10": 6.76, "HSE06-D3(BJ)": 8.2}, "dipole_e_Å": 0.0, "positions_Å": "Al16 -2.95 3.88 14.53; Al34 3.98 3.88 14.53; Al45 0.55 3.86 14.92; Al47 0.38 0.41 14.53; F180 3.59 0.81 16.50; F182 -1.21 4.09 14.41; F192 0.24 4.27 16.49"}, {"state": "AlF₃(CO)₂", "formula": "AlC₂O₂F₃", "bonded_neighbours_Å": {"Al1": "F3 1.66, F2 1.66, F4 1.66, C5 2.25, C7 2.25"}, "bader_charges_e": {"Al1": 2.6, "F2": -0.87, "F3": -0.87, "F4": -0.87, "C5": 1.16, "C7": 1.16}, "homo_lumo_gap_eV": {"r²SCAN+rVV10": 6.07, "HSE06-D3(BJ)": 7.7}, "positions_Å": "Al1 7.78 8.51 9.01; F2 6.64 7.48 8.38; F3 7.34 9.64 10.14; F4 9.36 8.41 8.51; C5 7.35 9.98 7.37; O6 7.14 10.72 6.55; C7 8.21 7.03 10.64; O8 8.42 6.29 11.46"}, {"state": "AlF₃", "formula": "AlF₃", "bonded_neighbours_Å": {"Al1": "F4 1.63, F3 1.63, F2 1.63"}, "bader_charges_e": {"Al1": 2.6, "F4": -0.87}}]}, "run_times": ["r²SCAN+rVV10 relaxation in our DFT code, with the learned potential PET-MAD choosing the steps, 12 runs (192 to 200 atoms): 74 to 442 s each on 16 vCPUs (AMD EPYC, AMD EPYC 9755, Intel Xeon).", "r²SCAN+rVV10 single point in our DFT code, with a search for lower electronic states, 12 runs (192 to 200 atoms): 101 to 336 s each on 16 vCPUs (AMD EPYC, AMD EPYC 9755, Intel Xeon).", "search for low forms with the learned potential PET-MAD and D3(BJ), 7 runs (192 to 200 atoms): 1,988 to 7,269 s each on 16 vCPUs (AMD EPYC, Intel Xeon).", "search for low forms with the learned potential PET-MAD and D3(BJ) (196 atoms): 4,768 s on 32 vCPUs (AMD EPYC).", "rev-vdW-DF2 single point in our DFT code, with a search for lower electronic states, 5 runs (192 to 200 atoms): 75 to 254 s each on 16 vCPUs (AMD EPYC, AMD EPYC 9755).", "RPBE single point in our DFT code, with a search for lower electronic states, 5 runs (192 to 200 atoms): 61 to 162 s each on 16 vCPUs (AMD EPYC, AMD EPYC 9755, Intel Xeon).", "HSE06-D3(BJ) single point in our DFT code, with a search for lower electronic states (196 atoms): 17 s on one H200.", "ωB97M-V single point in our DFT code, with a search for lower electronic states (196 atoms): 52 s on one H200.", "HSE06-D3(BJ) single point in our DFT code, with a search for lower electronic states (198 atoms): 21 s on one H100.", "ωB97M-V single point in our DFT code, with a search for lower electronic states (198 atoms): 60 s on one H100.", "HSE06-D3(BJ) single point in our DFT code, with a search for lower electronic states, 3 runs (192 to 200 atoms): 418 to 515 s each on 16 vCPUs (AMD EPYC).", "a run of our DFT code that needed more memory (200 atoms): 1,024 s on 16 vCPUs (AMD EPYC).", "ωB97M-V single point in our DFT code, with a search for lower electronic states (200 atoms): 2,146 s on 32 vCPUs (AMD EPYC 9755).", "search for a molecule's low forms with the learned potential OrbMol-v2, 3 runs (3 to 8 atoms): 7 to 28 s each on 8 vCPUs (AMD EPYC, Intel Xeon).", "r²SCAN+rVV10 relaxation of a molecule in our DFT code, with the learned potential OrbMol-v2 choosing the steps, 3 runs (2 to 8 atoms): 11 to 94 s each on 16 vCPUs (AMD EPYC, Intel Xeon).", "r²SCAN+rVV10 single point of a molecule in our DFT code, with a search for lower electronic states, 3 runs (2 to 8 atoms): 29 to 48 s each on 8 vCPUs (AMD EPYC).", "rev-vdW-DF2 single point of a molecule in our DFT code, with a search for lower electronic states, 3 runs (2 to 8 atoms): 18 to 24 s each on 8 vCPUs (AMD EPYC).", "RPBE single point of a molecule in our DFT code, with a search for lower electronic states, 3 runs (2 to 8 atoms): 10 to 14 s each on 8 vCPUs (AMD EPYC).", "HSE06-D3(BJ) single point of a molecule in our DFT code, with a search for lower electronic states, 2 runs (2 to 4 atoms): 18 to 20 s each on 8 vCPUs (AMD EPYC).", "ωB97M-V single point of a molecule in our DFT code, with a search for lower electronic states, 2 runs (2 to 4 atoms): 63 to 92 s each on 8 vCPUs (AMD EPYC).", "ωB97M-V single point in our DFT code, with a search for lower electronic states, 2 runs (192 atoms): 1,727 to 2,219 s each on 16 vCPUs (AMD EPYC).", "HSE06-D3(BJ) single point of a molecule in our DFT code, with a search for lower electronic states (8 atoms): 8 s on one H200.", "ωB97M-V single point of a molecule in our DFT code, with a search for lower electronic states (8 atoms): 12 s on one H200.", "r²SCAN+rVV10 single point of the bulk crystal in our DFT code, with a search for lower electronic states (8 atoms): 4 s on 16 vCPUs (AMD EPYC).", "rev-vdW-DF2 single point of the bulk crystal in our DFT code, with a search for lower electronic states (8 atoms): 4 s on 16 vCPUs (AMD EPYC).", "RPBE single point of the bulk crystal in our DFT code, with a search for lower electronic states (8 atoms): 3 s on 16 vCPUs (AMD EPYC).", "HSE06-D3(BJ) single point of the bulk crystal in our DFT code, with a search for lower electronic states (8 atoms): 42 s on 16 vCPUs (AMD EPYC).", "ωB97M-V single point of the bulk crystal in our DFT code, with a search for lower electronic states (8 atoms): 23 s on one H200."]}